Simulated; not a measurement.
{"formula": "Fe6Ga5", "space_group": "C2/m", "property": "vacancy", "of": {"defect": "Fe vacancy", "site": ["Fe", "4e", 0.25, 0.25, 0], "charge": 0}, "method": {"name": "r²SCAN supercell, relaxed in a fixed cell", "program": "dft", "known_error": "In 25 pure metals the vacancy's energy was 0.3 eV from the measured one on average and up to 1.1 eV off; no alloy or metallic compound was checked, and of magnetic compounds only two oxides, whose O vacancies were 0.3 and 0.9 eV too high."}, "notes": ["It is in a ferromagnetic supercell of 88 atoms that repeats every 10.7 Å.", "In the compound the chemical potential of Fe is at most its element's, and wherever it is lower, the vacancy costs less by as much.", "An element's sites are numbered in the order in which the structure lists them.", "The remaining notes are on the crystal's structure and ground state.", "r²SCAN puts the magnetic metals Cr, Fe and Co too low in energy beside many of their compounds, so one that has been made can seem unstable, most of all where that element is among its competing phases.", "r²SCAN can give a metal moments that are too large, or that the real one lacks, and can choose the wrong order."], "values": {"formation_energy_with_its_atom_put_in_its_element_eV": 0.93, "the_same_with_no_atom_moved_eV": 1.14, "element_as": "ferromagnetic bcc Fe (space group Im-3m)", "change_of_net_moment_muB": -2.4}, "structure": {"cell": {"a": 10.052, "b": 7.88, "c": 7.648, "beta": 107.08}, "sites": [["Fe", "4e", 0.25, 0.25, 0], ["Fe", "4g", 0, 0.207, 0], ["Fe", "4i", 0.1082, 0, 0.8112], ["Fe", "4i", 0.3678, 0, 0.4944], ["Fe", "8j", 0.2236, 0.2753, 0.3298], ["Ga", "4i", 0.1183, 0, 0.4726], ["Ga", "4i", 0.1878, 0, 0.1613], ["Ga", "4i", 0.3745, 0, 0.9055], ["Ga", "8j", 0.0387, 0.3026, 0.7049]], "relaxed_in": "r²SCAN", "starting_structure": "a calculated one from the Materials Project"}, "ground_state": {"method": "r²SCAN", "program": "dft", "energy_above_hull_meV_per_atom": 11, "magnetic_order": "ferromagnetic"}, "notes_on_the_results": {"notes": ["Of the sites that DFT relaxed, the cheapest is Fe1.", "Relaxing moves the nearest atoms: 6 Ga by 0.05 to 0.15 Å inwards; 6 Fe by 0.02 Å outwards on average.", "A learned potential (PET-OMat) gave DFT its first guesses, and found no other low minimum by pushing the atoms around this vacancy. Also relaxed: Fe5, 0.01 eV higher (its largest move is Ga's 0.41 Å and its shortest new contact is Ga–Ga at 3.00 Å); Fe3, 0.15 eV higher (its largest move is Ga's 0.21 Å); Fe2, 0.25 eV higher (its largest move is Ga's 0.32 Å and its shortest new contact is Ga–Ga at 3.29 Å); Fe4, 0.37 eV higher. Part of that comparison is only on the relaxation's coarser k-points."]}, "run_times": {"this_property": ["The learned potential PET-OMat, relaxations of a supercell with a vacancy (87 atoms, 5 defect positions): 41 s on 16 vCPUs (Intel Xeon).", "r²SCAN relaxation in a fixed cell, 8 runs (18 k-points, spin-polarised): from 3.1 min (88 atoms, 4 steps) to 9.4 min (87 atoms, 6 steps) on 16 vCPUs (AMD EPYC), summing to 46 min.", "r²SCAN single point, 7 runs (spin-polarised): from 19 s (22 atoms, 72 k-points) to 4.6 min (87 atoms, 18 k-points) on 16 vCPUs (AMD EPYC), summing to 20 min.", "r²SCAN single point, 3 runs (87 atoms, 147 k-points, spin-polarised): 12 to 16 min each on 32 vCPUs (AMD EPYC), summing to 42 min.", "Together these used 40 vCPU-hours.", "Its runs, timed or not, include those on the perfect crystal, but not any shared ones behind its element's energy."]}}